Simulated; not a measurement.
{"what": "the Si 2p and O 1s XPS lines at a defect", "defect": "a vacancy of O", "place": "1.8 Å into the amorphous SiO₂ from interface 1, monolayer MoS₂ under amorphous SiO₂", "stack": "amorphous SiO₂ on monolayer MoS₂", "series": ["XPS lines: the O vacancy in a stack of amorphous SiO₂ on monolayer MoS₂, by its depth at interface 1, monolayer MoS₂ under amorphous SiO₂"], "model": "The clean cell has 183 atoms and is 12.7 × 11.0 Å in the plane. It repeats 6 Å of monolayer MoS₂ and 16 Å of amorphous SiO₂, with no vacuum. The periodic stack alternates unstrained monolayer MoS₂ with amorphous SiO₂, whose outermost O atoms are 14 Å apart, across van der Waals gaps. The oxide's faces have 2.9 hydroxyl groups per nm². The oxide was melted and quenched alone, between flat walls, on the learned potential NEP89, and then annealed on the learned potential PET-MAD, while a restraint kept the film from polarising along the normal. This one was chosen from 8 that r²SCAN+rVV10 relaxed, by their energies, gaps, built-in fields and odd coordinations. r²SCAN+rVV10 aged it by keeping whichever of 84 local disturbances lowered it, and relaxed its atoms and its period. It is one model of many possible local structures.", "method": "XPS binding energies by ΔSCF in VASP 6.6.1, with plane waves to 420 eV and PAW potentials, in the screened hybrid HSE06, the meta-GGA r²SCAN and the GGA PBEsol, each self-consistent. A binding energy is the total energy with one core electron taken from one atom, less the ground state's, with the atoms held. The valence electrons relax about the hole. The hole is spherical and has no spin, and the other core electrons are frozen, so there are no multiplets, spin–orbit splittings, satellites or widths. The structures were relaxed beforehand in our DFT code's HSE06 with D3(BJ). The runs have the one k-point (¼, ¼, ¼). The electron leaves the cell, and the hole's periodic images are removed by this study's own solution of Komsa and Pasquarello's model, with the layers' calculated optical permittivities. That leaves a lone hole at its nearest interface, with the thick layer on each side going on for ever, and with any layer of under 8.5 Å between them as it is. No layer has free carriers. That model has 1.6 Å of vacuum on each side of the monolayer, which best fitted the calculated potential about holes in such stacks. The defect has the lowest form that a search found near its site, from starts that were built by rule or proposed by learned potentials. It's named as it was built, and its bonds show what it became. Only a few of the added and near atoms have a hole. Most near ones were picked for a bond to an added atom or for the largest change of their potential in our DFT code, so they aren't typical. Each charge has the spin that a search for lower electronic states found in our DFT code, and keeps it with the hole. Of the charges that stayed at the defect, those given are up to three that HSE06 has lowest as the Fermi level crosses the gap of monolayer MoS₂, with the one at its top, and the neutral one of a bare O vacancy. None under −4 was tried, and those over +4 only for some impurities and added protons. The defect's own images are removed by that model too, with static permittivities, and its cell is lined up with the clean stack at the far atoms. The PAW files are H, Mo_sv, O, S_GW and Si_GW. VASP's warning from BRMIX comes once, as a charged cell's run starts from neutral atoms' densities, and is harmless there. Where mixing didn't settle, a run went on by direct minimisation, and any error from FEXCP is that first try's.", "known_errors": "Against measurements, this study's HSE06 values (r²SCAN's at metals) were off on average by 0.32 eV (28.4%) in 55 shifts of atoms at interfaces or defects (with the right sign in 50 of the 51 of 0.3 eV or more), 0.33 eV (12.1%) in 16 shifts between layers (with the right sign in 16 of the 16 of 0.3 eV or more) and 0.42 eV (42% of a typical shift of 1 eV) in 38 lines counted from another element's or from a metal's Fermi level. Our marks are 25% with nine right signs in ten for each of the first two groups, and 0.5 eV for the third. By those, the first misses. Without GeO₂'s values, whose miss led us to change Ge's PAW file, the first group was 0.29 eV (26.6%) off, and the first misses. 49 more measured values have no calculated one. A measured peak's assignment to a bonding is itself often inferred, and some were measured on another shell, as Ga's and Ge's 3d. Of the shifts in the first two groups, Si's 36 were 0.20 eV (10.8%) off; O's 12 were 0.50 eV (32.1%) off. As a test of the frozen core, HSE06's shifts between gas molecules were set against all-electron ΔSCF in PySCF: Si 2p was, on average over 5 shifts, 0.26 eV (12%) too large; O 1s was, on average over 15 shifts, 0.02 eV (1%) off. In r²SCAN, a cell of twice the area moved six shifts in three clean stacks by up to 0.04 eV (4% of a shift of 1 eV), and a 4 × 4 mesh of k-points by up to 0.01. A shift between two layers includes this model's interface dipole. Its error can only be judged from the band offsets, which have the functional's own error too. In our DFT code's HSE06 its barrier for holes from MoS₂ into amorphous SiO₂, as a mean over its interfaces, is 1.17 eV (30%) under one laboratory's measurement. Over this study's defects the size checks average 0.02, 0.03 and 0.07 eV at charges 0, ±1 and ±2 (about 9, 3 and 6% of the initial-state changes), though far-reaching forms have none. At ±3 and ±4, where few have one, the correction for the defect's images averages 0.4 eV (25%). No higher charge has one, so those are the least sure. ", "notes": ["With the defect in charge +2, the whole sheet has slid along the film, as only so small a cell allows."], "conventions": "A shift is positive where the binding energy is higher, and counts from a layer's mean line in the clean stack: Si 2p and O 1s from that of the amorphous SiO₂. A mean line is that of the layer's regular inner atoms, with their mean initial state and the mean screening of up to three of them. A shift's initial-state part is that of the core's Kohn–Sham level in the ground state, and its final-state part is the rest, which comes from how the hole is screened. Each binding energy is calculated as a difference from the same line in a gas, and put on an absolute scale by the measured Si 2p at 107.3 eV in SiH₄ (as given in Ozaki, arXiv:1607.05544, 2016) and O 1s at 539.9 eV in H₂O (as given in Huang, J. Chem. Theory Comput., 20, 7990, 2024). A shift uses no measured value. The valence edge of monolayer MoS₂ is the lone sheet's, at the layer's middle in the clean stack, in each functional's own bands, and a crystal's includes spin–orbit coupling. Its distance from this cell's last filled level is our DFT code's, with r²SCAN's for PBEsol. A measurement from the Fermi level is higher by that level's height over the edge. An IAO charge is an atom's charge in our DFT code's intrinsic atomic orbitals, in HSE06, without the hole. Atoms keep their numbers in the clean stack. A depth counts from the plane that divides two layers, which an interface's own atoms can lie on either side of. Interface 1 is monolayer MoS₂ under amorphous SiO₂. Interface 2 is monolayer MoS₂ over amorphous SiO₂. Added atoms follow the last. A change is an atom's binding energy with the defect, less its own in the clean stack. Places in Å count from the defect's centre, with z across the layers. In the model of the images the defect is three Gaussian charges of either sign, at that centre and 4 Å above and below it, which add up to its own and are fitted to the far atoms' levels. A size check is what a cell of twice the area, relaxed again, would add to a line's initial-state part, going by the potential at that atom in our DFT code's HSE06. The values don't include it.", "mean_lines_of_the_clean_stack": [{"line": "Si 2p", "layer": "amorphous SiO₂", "inner_atoms": 35, "of_which_a_hole_counts_in_the_mean": 3, "shift_eV": "the zero", "Si 2p binding energy from the valence edge of monolayer MoS₂, eV": {"HSE06": 102.32, "r²SCAN": 102.6, "PBEsol": 102.5}, "standard_deviation_of_their_initial_state_shifts_in_PBEsol_eV": 0.13, "slope_of_the_layer's_initial_state_shifts_along_z_in_PBEsol_eV_per_nm": 0.07, "part of the line that is screening by the other layers, in the continuum model, eV": -0.06}, {"line": "O 1s", "layer": "amorphous SiO₂", "inner_atoms": 69, "of_which_a_hole_counts_in_the_mean": 3, "shift_eV": "the zero", "O 1s binding energy from the valence edge of monolayer MoS₂, eV": {"HSE06": 531.35, "r²SCAN": 531.7, "PBEsol": 531.82}, "standard_deviation_of_their_initial_state_shifts_in_PBEsol_eV": 0.13, "slope_of_the_layer's_initial_state_shifts_along_z_in_PBEsol_eV_per_nm": 0.07, "part of the line that is screening by the other layers, in the continuum model, eV": -0.06}], "the_same_atoms_in_the_clean_stack": [{"atom": "Si71", "place": "3.0 Å into the amorphous SiO₂ from interface 1", "bonds_angstrom": {"O106": 1.601, "O149": 1.629, "O136": 1.633, "O141": 1.644}, "iao_charge": 1.83, "Si 2p shift, eV": {"HSE06": -0.03, "r²SCAN": -0.03, "PBEsol": -0.02}, "parts_of_PBEsol's_shift_eV": {"initial_state": 0.13, "final_state": -0.15}}, {"atom": "Si75", "place": "1.9 Å into the amorphous SiO₂ from interface 1", "bonds_angstrom": {"O163": 1.608, "O124": 1.614, "O98": 1.638, "O149": 1.642}, "iao_charge": 1.81, "Si 2p shift, eV": {"HSE06": -0.39, "r²SCAN": -0.38, "PBEsol": -0.35}, "parts_of_PBEsol's_shift_eV": {"initial_state": -0.12, "final_state": -0.23}}, {"atom": "O112", "place": "6.5 Å into the amorphous SiO₂ from interface 1", "bonds_angstrom": {"Si74": 1.61, "Si78": 1.612}, "bond_angles_degrees": [138], "iao_charge": -0.91, "O 1s shift, eV": {"HSE06": 0.15, "r²SCAN": 0.16, "PBEsol": 0.14}, "parts_of_PBEsol's_shift_eV": {"initial_state": 0.1, "final_state": 0.04}}], "with_the_defect": [{"charge": "+2", "net_spin_moment_mu_B": 0, "Fermi levels at which our DFT code's HSE06 has it lowest of the charges that stayed at the defect, in eV over the valence edge of monolayer MoS₂ where that layer comes nearest, in a gap of 2.12 eV": [0.0], "place": "1.8 Å into the amorphous SiO₂ from interface 1", "new_bonds_angstrom": {"S4–Si75": 2.33, "Si71–O112": 1.8}, "atoms_with_a_hole": [{"atom": "Si71", "which": "2.7 Å from the defect's centre", "place": "3.8 Å into the amorphous SiO₂ from interface 1", "bonds_angstrom": {"O106": 1.585, "O136": 1.587, "O141": 1.618, "O112": 1.801}, "iao_charge": 1.83, "Si 2p shift, eV": {"HSE06": 2.28, "r²SCAN": 2.24, "PBEsol": 2.19}, "parts_of_PBEsol's_shift_eV": {"initial_state": 2.47, "final_state": -0.28}, "change_eV": {"HSE06": 2.31, "r²SCAN": 2.27, "PBEsol": 2.21}, "parts_of_PBEsol's_change_eV": {"initial_state": 2.34, "final_state": -0.13}}, {"atom": "Si75", "which": "2.6 Å from the defect's centre", "place": "1.4 Å into the amorphous SiO₂ from interface 1", "bonds_angstrom": {"O163": 1.588, "O124": 1.59, "O98": 1.602, "S4": 2.331}, "iao_charge": 1.68, "Si 2p shift, eV": {"HSE06": 0.76, "r²SCAN": 0.67, "PBEsol": 0.67}, "parts_of_PBEsol's_shift_eV": {"initial_state": 1.9, "final_state": -1.23}, "change_eV": {"HSE06": 1.15, "r²SCAN": 1.06, "PBEsol": 1.02}, "parts_of_PBEsol's_change_eV": {"initial_state": 2.02, "final_state": -1.0}}, {"atom": "O112", "which": "4.4 Å from the defect's centre", "place": "5.5 Å into the amorphous SiO₂ from interface 1", "bonds_angstrom": {"Si74": 1.757, "Si78": 1.773, "Si71": 1.801}, "bond_angles_degrees": [108, 115, 125], "iao_charge": -0.83, "O 1s shift, eV": {"HSE06": 3.59, "r²SCAN": 3.55, "PBEsol": 3.42}, "parts_of_PBEsol's_shift_eV": {"initial_state": 3.88, "final_state": -0.46}, "change_eV": {"HSE06": 3.45, "r²SCAN": 3.39, "PBEsol": 3.28}, "parts_of_PBEsol's_change_eV": {"initial_state": 3.78, "final_state": -0.5}}], "near_atoms_angstrom": {"O98": [-1.62, -0.81, 0.7], "O141": [0.57, -1.79, 1.44], "Si75": [-2.6, -0.1, -0.35], "Si71": [1.6, -0.72, 2.09], "O124": [-2.3, 1.46, -0.31], "Si53": [-1.0, -1.73, 1.89], "O136": [1.02, 0.71, 2.47], "S10": [-0.31, -2.73], "O156": [-1.05, 2.14, 1.84], "O106": [2.92, -0.71, 1.22], "Si56": [0.27, 2.13, 2.76], "Si60": [-2.2, 2.62, 0.83], "S4": [-2.33, -0.33, -2.66], "O132": [-0.72, -1.22, 3.46], "S13": [-0.71, 2.47, -2.76], "O163": [-4.06, -0.66, -0.1], "O100": [-1.96, -3.0, 2.11], "O112": [1.92, -1.39, 3.73]}, "PBEsol's initial-state changes of the near atoms' lines, with no hole, eV": {"O98 1s": 2.0, "O141 1s": 1.9, "Si75 2p": 2.02, "Si71 2p": 2.34, "O124 1s": 1.47, "Si53 2p": 2.16, "O136 1s": 1.89, "S10 2p": 0.89, "O156 1s": 1.39, "O106 1s": 1.66, "Si56 2p": 1.5, "Si60 2p": 1.21, "S4 2p": 1.88, "O132 1s": 1.99, "S13 2p": 0.8, "O163 1s": 1.51, "O100 1s": 1.31}}, {"charge": "0", "net_spin_moment_mu_B": 0, "place": "1.8 Å into the amorphous SiO₂ from interface 1", "new_bonds_angstrom": {"Si71–Si75": 2.35}, "atoms_with_a_hole": [{"atom": "Si71", "which": "1.6 Å from the defect's centre", "place": "3.1 Å into the amorphous SiO₂ from interface 1", "bonds_angstrom": {"O106": 1.618, "O136": 1.647, "O141": 1.662, "Si75": 2.351}, "iao_charge": 1.36, "Si 2p shift, eV": {"HSE06": -0.84, "r²SCAN": -0.88, "PBEsol": -0.77}, "parts_of_PBEsol's_shift_eV": {"initial_state": -0.18, "final_state": -0.59}, "change_eV": {"HSE06": -0.81, "r²SCAN": -0.86, "PBEsol": -0.75}, "parts_of_PBEsol's_change_eV": {"initial_state": -0.31, "final_state": -0.44}, "size_check_eV": -0.01}, {"atom": "Si75", "which": "1.3 Å from the defect's centre", "place": "2.0 Å into the amorphous SiO₂ from interface 1", "bonds_angstrom": {"O163": 1.615, "O124": 1.634, "O98": 1.657, "Si71": 2.351}, "iao_charge": 1.38, "Si 2p shift, eV": {"HSE06": -1.19, "r²SCAN": -1.23, "PBEsol": -1.1}, "parts_of_PBEsol's_shift_eV": {"initial_state": -0.44, "final_state": -0.66}, "change_eV": {"HSE06": -0.8, "r²SCAN": -0.85, "PBEsol": -0.75}, "parts_of_PBEsol's_change_eV": {"initial_state": -0.32, "final_state": -0.43}, "size_check_eV": 0.01}, {"atom": "O112", "which": "5.3 Å from the defect's centre", "place": "6.5 Å into the amorphous SiO₂ from interface 1", "bonds_angstrom": {"Si74": 1.609, "Si78": 1.613}, "bond_angles_degrees": [137], "iao_charge": -0.91, "O 1s shift, eV": {"HSE06": 0.06, "r²SCAN": 0.07, "PBEsol": 0.06}, "parts_of_PBEsol's_shift_eV": {"initial_state": 0.04, "final_state": 0.02}, "change_eV": {"HSE06": -0.09, "r²SCAN": -0.09, "PBEsol": -0.08}, "parts_of_PBEsol's_change_eV": {"initial_state": -0.07, "final_state": -0.01}, "size_check_eV": -0.01}], "near_atoms_angstrom": {"Si75": [-1.28, -0.17, 0.25], "Si71": [0.8, -0.43, 1.32], "O163": [-1.37, -0.82], "O124": [-2.04, 1.2, -0.2], "O106": [2.35, -0.63, 0.91], "O98": [-1.96, -0.59, 1.7], "O141": [0.26, -1.89, 1.9], "O136": [0.68, 0.67, 2.54], "H178": [-2.34, -1.75, -1.0], "O156": [2.37, 1.96], "Si53": [-1.23, -1.76, 2.56], "Si60": [-2.38, 2.48, 0.76], "Si56": [-0.03, 2.08, 2.89], "S4": [-1.36, 0.24, -3.34], "S10": [1.81, 0.22, -3.31], "S2": [0.23, -2.52, -3.31], "Si67": [3.82, -0.96, 1.55], "O112": [1.68, -1.64, 4.77]}, "PBEsol's initial-state changes of the near atoms' lines, with no hole, eV": {"Si75 2p": -0.32, "Si71 2p": -0.31, "O163 1s": -0.01, "O124 1s": 0.06, "O106 1s": -0.03, "O98 1s": -0.12, "O141 1s": -0.11, "O136 1s": -0.03, "O156 1s": -0.04, "Si53 2p": -0.13, "Si60 2p": 0.03, "Si56 2p": -0.07, "S4 2p": 0.02, "S10 2p": 0.05, "S2 2p": 0.02, "Si67 2p": 0.0}}], "agreement_of_the_functionals_on_the_changes": {"margin": 0.1, "all methods": {"on_each_atom's_sign": {"agree": 5, "disagree": 0, "too_close_to_tell": 1}, "on_each_pair's_order": {"agree": 14, "disagree": 0, "too_close_to_tell": 1}}, "r²SCAN against HSE06": {"on_each_atom's_sign": {"agree": 5, "disagree": 0, "too_close_to_tell": 1}, "on_each_pair's_order": {"agree": 14, "disagree": 0, "too_close_to_tell": 1}, "mean_difference": -0.0483, "mean_absolute_difference_as_percent_of_the_mean_size": 3.4, "mean_absolute_difference_in_changes_between_atoms_as_percent_of_their_mean_size": 1.6}, "PBEsol against HSE06": {"on_each_atom's_sign": {"agree": 5, "disagree": 0, "too_close_to_tell": 1}, "on_each_pair's_order": {"agree": 14, "disagree": 0, "too_close_to_tell": 1}, "mean_difference": -0.0467, "mean_absolute_difference_as_percent_of_the_mean_size": 6.0, "mean_absolute_difference_in_changes_between_atoms_as_percent_of_their_mean_size": 5.6}}, "median minutes for one hole on 32 CPUs, with each functional starting from the last one's orbitals": {"PBEsol": 2.4, "r²SCAN": 3.1, "HSE06": 14.7}, "run_times": ["single points of the ground state in VASP, in PBEsol, then r²SCAN, then HSE06, 3 runs (182 to 183 atoms): 1,216 to 2,381 s each on 32 vCPUs (AMD EPYC).", "single points with a core hole in VASP, in PBEsol, then r²SCAN, then HSE06, 15 runs (182 to 183 atoms): 851 to 1,835 s each on 32 vCPUs (AMD EPYC, Intel Xeon)."]}